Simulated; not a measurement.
{"formula": "ZrFe4Zn", "space_group": "F-43m", "property": "magnetic ground state among collinear orders", "method": {"name": "r²SCAN", "program": "dft", "known_error": "On metals of V to Ni other than oxides and halides in our tests, it told rightly whether a magnet has a net moment or is an antiferromagnet in 82 of 96, made strong magnets' net moments 14% too large on average, and gave moments to 13 of 22 that have no magnetic order. Its competing phases and elements may have used any of our builds. Put on one zero, their energies agreed within 0.13 meV per atom in nine of ten, but about one magnetic run in fifty ended in another state."}, "notes": ["The moments are spins alone, and a site's is that within a sphere whose radius is about 0.4 of its atom's shortest bond.", "Moments that are too large can reverse the polarisation's sign, as they do in iron.", "r²SCAN puts the magnetic metals Cr, Fe and Co too low in energy beside many of their compounds, so one that has been made can seem unstable, most of all where that element is among its competing phases.", "In our tests r²SCAN made most magnetic metals' net moments too large, a few by over half. A weak moment can be several times too large, and even a large one may not be real."], "caution": "Some of these results are doubtful; see the notes after them.", "structure": {"cell": {"a": 6.912}, "sites": [["Zr", "4a", 0, 0, 0], ["Fe", "16e", 0.6254, 0.6254, 0.6254], ["Zn", "4c", 0.25, 0.25, 0.25]], "relaxed_in": "r²SCAN", "starting_structure": "a calculated one from the Open Quantum Materials Database"}, "values": {"magnetic_order": "ferrimagnetic", "kind_of_order_is_decided_in_this_method": true, "net_moment_μB_per_formula_unit": 8.36, "magnetisation_T": 1.18, "site_moments_μB": {"Zr": -0.64, "Fe": 2.49, "Zn": -0.12}, "spin_polarisation_at_fermi_level_percent": -65, "list_of_orders": [{"order": "parallel spins on Fe with Zr opposed", "energy_meV_per_magnetic_atom": 0}, {"order": "spins opposed in none of the Fe–Fe pairs at 2.44 Å and half at 2.45 Å", "energy_meV_per_magnetic_atom": 73}, {"order": "spins opposed in none of the Fe–Fe pairs at 2.44 Å and 2/3 at 2.45 Å", "energy_meV_per_magnetic_atom": 106}, {"order": "spins opposed in half of the Fe–Fe pairs at 2.44 Å and none at 2.45 Å", "energy_meV_per_magnetic_atom": 131}]}, "ground_state": {"method": "r²SCAN", "program": "dft", "energy_above_hull_meV_per_atom": 93}, "notes_on_the_results": {"notes": ["By their coarse meshes of k-points, the list's energies can be several meV off.", "The polarisation is averaged over about 0.1 eV, and is negative since it favours the minority spin.", "This is the lowest state found from nine collinear starts. The list's distances and energies, per Fe, are from rougher runs with fewer k-points, on the structure relaxed from parallel spins. With the two compared states relaxed and with the full k-points, the best other state whose large spins aren't parallel lies 67 meV per Fe higher. The list leaves out further states, from +179 up."]}}